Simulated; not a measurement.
{"formula": "RbSbBrF3", "space_group": "P-1", "property": "point defect", "of": {"defect": "Rb vacancy"}, "method": {"name": "r²SCAN supercell at one k-point, searched from several starting structures in PBEsol, corrected for its size, and set against HSE06's band edges", "program": "VASP 6.6.1, with our DFT code for the band edges and the permittivity, and pydefect 0.10.1 for the correction"}, "notes": ["Charges from +1 to −1 were calculated, in a supercell of 48 atoms whose images lie 9.8 Å apart. There, at one mean-value k-point, away from Γ, VASP relaxed seven defect structures with PBEsol, and then, with r²SCAN, the best at each charge that the defect held. A relaxation stops, often at its first step in the second functional, once it is predicted to gain under 4 meV more in the first or 8 meV in the second, and that gain is counted. One that runs out of steps may have up to 50 meV left. The size correction (after Kumagai and Oba) uses a static permittivity of 5.6 to 10.1 by axis.", "The band edges are HSE06's, by our DFT code, 4.8 eV apart. Aligned by the mean electrostatic potential, HSE06's valence-band top lies 0.40 eV below r²SCAN's, and its conduction-band bottom 0.19 eV above r²SCAN's, whose gap is 4.18 eV with the supercell's settings. These values leave out spin–orbit coupling, which narrows the ground state's gap by 0.08 eV. Unless it is said below, a deep level stays put while those edges move, so its depth changes by that edge's shift.", "The remaining notes are on the crystal's structure and ground state.", "The gap of a halide in r²SCAN is typically 25 to 35% too narrow, by our tests."], "caution": "Some of these results are doubtful; see the notes after them.", "structure": {"cell": {"a": 4.494, "b": 7.7, "c": 8.97, "alpha": 110.45, "beta": 100.04, "gamma": 104.07}, "sites": [["Rb", "2i", 0.0148, 0.189, 0.3504], ["Sb", "2i", 0.314, 0.6608, 0.2078], ["Br", "2i", 0.437, 0.2675, 0.0714], ["F", "2i", 0.2209, 0.2584, 0.6988], ["F", "2i", 0.305, 0.6232, 0.415], ["F", "2i", 0.3962, 0.9446, 0.3189]], "relaxed_in": "r²SCAN", "starting_structure": "a measured one from the Crystallography Open Database"}, "values": {"stable_charges": null, "transition_levels": null, "formation_energy_with_fermi_level_at_valence_band_top_eV": null, "formation_energy_with_fermi_level_in_mid_gap_eV": null}, "ground_state": {"method": "r²SCAN", "program": "our DFT code", "energy_above_hull_meV_per_atom": 0, "magnetic_order": "none"}, "notes_on_the_results": {"notes": ["The defect's levels aren't settled, since at a charge of +1 the whole cell rearranged. Started from the same rearrangement, the perfect supercell gains nothing that matters in PBEsol, so the rearrangement is the defect's own, and reaches too far for this cell.", "The study goes on without counting those runs of the defect, so none of the numbers below is settled. As the Fermi level rises through the gap, the defect's charge goes from 0 to −1. (0/−1) lies 1.39 eV above the valence-band top and 3.38 eV below the conduction-band bottom: its hole traps itself on and around one Sb (one with 2 Br and 3 F neighbours). That comes from the closed shell's own orbital, counted from the band edge, which avoids the self-interaction that spreads such a carrier. This level moves with that edge, so HSE06's shift is no part of its depth. In our tests a carrier that spreads this far over its neighbours came out 0.2 to 0.3 eV too deep in a cell of the usual size.", "At a charge of −1, its 7 nearest F (at first 2.82 to 3.19 Å away) move about 0.1 Å outwards. At a charge of 0 the defect has the trapped hole. 32% of its orbital is on one Sb, with 46% in all on two Br and 16% in all on two F nearby. The Sb's 3 bonds to F, of 1.97 Å, shorten by 0.04 Å, and its 2 bonds to Br, of 3.02 to 3.07 Å, shorten by 0.29 Å. The Sb moves 0.21 Å relative to those neighbours.", "Formation energy, not settled: 0.65 eV with the Fermi level in mid-gap (1.65 eV at the valence-band top and −1.73 eV at the conduction-band bottom), under the conditions of growth that favour the defect most, with a chemical potential, counted from the element at 0 K, of −3.05 eV for Rb, in equilibrium with Br₂ gas at 1000 K and 1 bar, elemental Sb and solid RbSb₂F₇ from the Materials Project. Under the conditions that favour it least, it costs 0.26 eV more. Where the energy is below zero, the defect would form until it had moved the Fermi level.", "At a charge of 0 the defect can capture an electron from the conduction-band bottom, which frees 3.38 eV. Its luminescence isn't settled, since its levels aren't, so these numbers are only for information. The atoms then move, by 7.5 amu^½ Å in mass-weighted distance, and give 1.23 eV to phonons, so the emission peaks at 2.15 eV. Of that relaxation, 0.39 eV is the correction for the cell's size, mostly for the ions' polarisation beyond it. The motion and its forces are only those within the cell. By the forces that set off that motion, the phonons' mean energy is 36 meV, and so the Huang–Rhys factor is 34. That makes the band 0.50 eV wide at half its height in the cold, and 0.64 eV at 300 K. The two states' parabolas cross 0.93 eV up, which is the classical barrier to capture without light. Any error in HSE06's gap passes into these energies.", "At a charge of +1 at least one starting structure didn't settle, or rearranged the whole cell, and is left out.", "These further numbers aren't settled. A state at a charge of +1 isn't counted, since the whole cell rearranged. If it is counted, then by r²SCAN's own states, at +1, 0 and −1, without the trapped one, (+1/−1) lies 0.94 eV above the valence-band top."], "on_the_method": {"known_error": "This sort of defect wasn't checked systematically, but donors' levels deeper than 0.1 eV were 0.4 eV from measured ones on average, and anion vacancies' 0.6 eV; formation energies were 0.5 eV off for Schottky and Frenkel pairs, nearly all in halides, and a like calculation of neutral oxygen vacancies was 0.8 eV off."}}, "run_times": {"this_property": ["Our DFT code, r²SCAN single point (12 atoms, 45 k-points): 10 s on 4 vCPUs (Intel Xeon).", "Our DFT code, r²SCAN single point (12 atoms, 168 k-points): 9 s on 16 vCPUs (AMD EPYC).", "Our DFT code, HSE06 single point with band energies (12 atoms, 24 k-points, bands at 5 k-points): 96 s on 16 vCPUs (AMD EPYC).", "Our DFT code, r²SCAN single point with band energies (12 atoms, 84 k-points, bands at 4 k-points): 15 s on 4 vCPUs (Intel Xeon).", "Our DFT code, r²SCAN DFPT Γ-point phonons, permittivity and Born charges with their ground state (12 atoms, 45 k-points, further k-points of its own for the field's response): 31 s on 16 vCPUs (AMD EPYC).", "pydefect, finite-size charge corrections, 18 runs: 2 to 4 s each on 4 vCPUs (AMD EPYC), summing to 44 s.", "Its runs, timed or not, include those on the perfect crystal, and any on an element, but not those behind its hull of competing phases."]}}